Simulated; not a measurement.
{"defect": "a regular Si atom, as a place where a carrier may trap itself", "place": "1.2 Å into the amorphous SiO₂ from interface 2, the first interface of SiO₂ with HfO₂", "stack": "HfO₂/nitrided SiO₂ on Si(001)", "series": ["regular sites of one stack as traps, in a stack of HfO₂/nitrided SiO₂ on Si(001)"], "model": "The clean cell has 291 atoms and is 10.9 × 10.9 Å in the plane. It repeats 16 Å of Si, 6 Å of amorphous SiO₂, 11 Å of amorphous HfO₂ and 6 Å of amorphous SiO₂, with no vacuum. The cell is a periodic stack of 16 Å of Si(001), at its own r²SCAN lattice in the plane, and 11 Å of amorphous HfO₂, of about 9.5 g/cm³, with 6 Å of amorphous SiO₂ between them on each side. Each SiO₂ layer was melted with four N atoms (3.4×10¹⁴ cm⁻²) among its 14 Si, and all ended within about 2 Å of the HfO₂, bonded to both Si and Hf. The band edges are taken as the pure oxides'. The channel's two faces have 24 Si–O and 4 Si–H bonds, and 2 Si–Si between their own atoms. The film has just enough oxygen to close every shell. The learned potentials NEP89 and PET-MAD melted the film and cooled it over about 160 ps, with restraints that kept the faces' chosen bonds, the layers and a small dipole, and kept it from crystallising. It was chosen from several such quenches for a clean gap and a weak field in the channel, in r²SCAN. r²SCAN made and undid 72 defects in it, to let it settle, and relaxed its atoms and its period. A real interface has many local structures, and this is only one model.", "method": "Plane-wave PAW DFT in our DFT code, with waves that fade out about a cutoff of 510 eV and end at 561, the one k-point (¼, ¼, ¼) and 0.01 eV of Gaussian smearing. The meta-GGA r²SCAN and the screened hybrid HSE06 each relaxed all the atoms, at a fixed lattice. The learned potential PET-MAD, which knows no charge, relaxed 40 starts near this site and proposed 8 forms. Rough neutral single points, and then the relaxed states' orbitals, suggested which charges could be stable with the Fermi level between about -1.6 and 2.7 eV on HSE06's scale below. No charge past ±4 was tried, nor past ±2 in a cell that differs from the clean one only by an O atom or an added H. r²SCAN relaxed the likeliest forms, and some that were built by rule, with the charge 0 or −1. In each charge that it held, it also relaxed any new form among the lowest two that another learned potential found from those forms and 32 or more distortions. That search had two rounds, whose starts and forms are counted together, repeats included. The second had more and other distortions, and handed up to twice as many forms to r²SCAN. HSE06 relaxed the lowest of them and further starts, with the charge 0 or −1. Each charge's lowest state was then solved again, in every functional, with a free spin and a search for lower electronic states. A charge counts only if it stays at the defect. Its periodic images are removed by this study's own solution of Komsa and Pasquarello's model, with a Gaussian charge and a fitted dipole between layers of calculated permittivity, lined up at the far atoms. As a check, HSE06 relaxed each state again in a cell of twice the area, without that search. A layer's band edges are calculated apart, in the same functional on a k-mesh, and lined up by the potential at its inner atoms. They are the bulk material's, and lack a thin layer's confinement, though a monolayer's are those of the lone sheet. A crystal's have r²SCAN's shift from spin–orbit coupling, which nothing else has, and a glass's lie in the tails of its bands. No energy has vibrations or temperature.", "known_errors": "Against 10 measured levels of dangling bonds at Si and SiC under SiO₂, HSE06 was 0.58 eV off on average (28% of the gap). That failed our check, as it did no better between like cases than predicting no change. On Si its +1/0 levels were on average 0.31 eV too low (28%), and its 0/−1 levels 0.13 eV too high (12%). On SiC those of a C adatom over a second-layer C, which may not be the measured centre, were 2.01 eV too high (62%). Against 46 measured levels of main-group defects in bulk crystals, placed in the middle of such stacks' channels, HSE06 gave a value for 43, and was 0.13 eV off on average (7% of the gap). That missed our marks, but beat predicting no change between like cases. Against 24 measured levels of transition metals placed likewise, HSE06 was 0.18 eV off on average (13% of the gap). That passed our check. Against 9 measured levels in insulators, which are less surely assigned, HSE06 gave a value for 7, and was 0.54 eV off on average (8% of the insulator's calculated gap), mostly too low. That missed our marks, but beat predicting no change between like cases. Against 36 measured valence offsets at insulators, HSE06 was 0.73 eV off on average (36% of their size), mostly too low. That missed our marks, but beat predicting no change between like cases. HSE06's isotropic hyperfine couplings were a median of 22% from 9 measured ones. That missed our marks, but beat predicting no change between like cases. A 4×4 k-mesh moved r²SCAN's formation energies of seven defects by up to 0.03 eV (about 1%) in a stack on Si that is 12 Å wide, and a Si vacancy's by 0.18 eV (about 5%) in one of 11 Å. The search for forms had one round unless the method says two, and it can miss a lower one, above all in a glass. After one round, a harder search put some charge over 0.1 eV lower in r²SCAN in 18 of 70 random defects, by 0.55 eV on average (19% of those formation energies) and up to 1.3. After two, a third round did so in 8 of 50 others, by 0.47 eV on average (23% of those formation energies) and up to 1.0. A state with fewer than two unpaired electrons had our DFT code's light search for lower electronic states, and its standard one lowered none of 180 such states. In 139 defects, VASP's r²SCAN levels on the same structures differed by 0.02 eV on average (0.8% of the first layer's HSE06 gap).", "notes": ["The clean stack has this site as it stands, so the formation energies are only those of charging or reshaping it.", "None of the other charges that were tried gave HSE06 a deep level in that range. This cell can't show a shallow level.", "The defect may have further levels in its own layer's wider gap, since a charge whose orbital lies in the bands of Si can't be kept on it here."], "conventions": "Edges, levels and orbitals count from each functional's own valence edge of Si, where that layer comes nearest to the defect. A formation energy has the Fermi level there. Atoms keep their numbers in the clean stack. The near atoms' places count from the defect's centre, with z across the layers. Each is at its periodic image nearest that, so a bond may cross the cell's edge. An IAO charge is an atom's charge in our DFT code's intrinsic atomic orbitals.", "the_site_in_the_clean_stack_in_HSE06": {"atoms": [{"atom": "Si258", "bonds_angstrom": ["O 1.581", "O 1.605", "O 1.606", "O 1.711"], "bond_angles_degrees": [101.7, 104.6, 105.7, 107.2, 113.7, 121.8], "iao_charge": 1.8}]}, "band_edges_eV": {"HSE06": {"Si": {"valence": 0.0, "conduction": 1.13}, "amorphous SiO₂": {"valence": -3.46, "conduction": 4.01}, "amorphous HfO₂": {"valence": -3.07, "conduction": 2.48}}, "HISS": {"Si": {"valence": 0.0, "conduction": 1.41}, "amorphous SiO₂": {"valence": -3.98, "conduction": 4.57}, "amorphous HfO₂": {"valence": -3.5, "conduction": 2.86}}, "TASK": {"Si": {"valence": 0.0, "conduction": 1.0}, "amorphous SiO₂": {"valence": -3.23, "conduction": 5.27}, "amorphous HfO₂": {"valence": -2.82, "conduction": 2.5}}, "r²SCAN": {"Si": {"valence": 0.0, "conduction": 0.76}, "amorphous SiO₂": {"valence": -2.87, "conduction": 3.49}, "amorphous HfO₂": {"valence": -2.55, "conduction": 1.9}}, "G₀W₀ from HSE06, in the bulk crystal, on HSE06's scale, with no like correction to the defect's levels": {"known_error": "G₀W₀'s edges aren't shown to be better than the hybrids'. It has no vertex terms or vibrations, its gap of Si is 1.41 eV, or 26% over the 1.12 measured at room temperature, and a start from r²SCAN made seven crystals' gaps 6 to 15% narrower.", "Si": {"valence": -0.55, "conduction": 0.86}}}, "lowest held charges as the Fermi level rises through the gap of Si": {"HSE06": ["0"], "HISS": ["0"], "TASK": ["0"], "r²SCAN": ["0"]}, "charge_states": [{"charge": "0", "formation_energy_eV": {"HSE06": 0.0, "HISS": 0.0, "r²SCAN": 0.0}, "in_HSE06": {"net_spin_moment_mu_B": 0, "atoms": [{"atom": "Si258", "bonds_angstrom": {"O134": 1.581, "O193": 1.605, "O190": 1.606, "O277": 1.711}, "bond_angles_degrees": [101.6, 104.6, 105.7, 107.2, 113.8, 121.7], "iao_charge": 1.8, "iao_charge_in_the_clean_stack": 1.8}], "largest_move_of_a_host_atom_angstrom": {"within 5 Å": 0.01, "beyond": 0.0}, "included_correction_for_periodic_images_eV": 0.0, "near_atoms_angstrom": {"Si258": [0.0, 0.0, 0.0], "O134": [-1.19, 1.04, -0.01], "O193": [0.49, -0.73, -1.34], "O190": [-0.17, -1.17, 1.09], "O277": [1.39, 0.82, 0.58], "Si189": [1.02, 2.16, 1.55], "O142": [-0.25, 1.64, 2.41], "Si237": [-0.19, -1.37, -2.67], "Si279": [0.01, -2.55, 1.86], "O164": [-1.6, -0.59, -2.78], "Hf123": [-1.84, 2.68, 1.11], "O232": [0.2, 3.36, 0.78], "Hf149": [3.24, -0.24, 1.26], "O216": [1.19, -3.5, 1.27], "O161": [-0.36, -3.0, -2.53], "O128": [0.13, -2.16, 3.43], "Si120": [-2.59, 0.64, -3.11]}}, "change of HSE06's formation energy in a cell of twice the area, eV": 0.0}], "charges_tried_and_not_held": {"HSE06": {"−1": "an electron lay in the stack's own empty states, wholly or in part"}, "r²SCAN": {"−1": "an electron lay in the stack's own empty states, wholly or in part"}}, "run_times": ["r²SCAN relaxation in our DFT code (291 atoms): 240 s on 16 vCPUs (AMD EPYC).", "search of the defect's forms with the learned potential PET-MAD, 2 runs (291 atoms): 235 to 281 s each on 16 vCPUs (AMD EPYC).", "r²SCAN single point with a search for lower states in our DFT code (291 atoms): 420 s on 32 vCPUs (AMD EPYC).", "r²SCAN rough single points on the proposed forms in our DFT code (291 atoms): 319 s on 16 vCPUs (Intel Xeon).", "r²SCAN relaxation in our DFT code, 5 runs (291 atoms): 13 to 37 s each on one H100.", "relaxations with a learned potential, and not DFT, 2 runs (291 atoms): 8 to 15 s each on one shared H100.", "r²SCAN single point with a search for lower states in our DFT code (291 atoms): 32 s on one H100.", "HSE06 relaxation in our DFT code (291 atoms): 523 s on 32 vCPUs (AMD EPYC).", "HSE06 single point with a search for lower states in our DFT code (291 atoms): 76 s on one H200.", "HSE06 relaxation in our DFT code, 3 runs (291 to 582 atoms): 26 to 136 s each on one H100.", "HSE06 single point with a search for lower states in our DFT code (291 atoms): 75 s on one H100.", "HISS single point with a search for lower states in our DFT code (291 atoms): 122 s on one H100.", "HISS single point with a search for lower states in our DFT code (291 atoms): 112 s on one H200.", "TASK single point with a search for lower states in our DFT code (291 atoms): 37 s on one H100.", "TASK single point with a search for lower states in our DFT code (291 atoms): 622 s on 32 vCPUs (AMD EPYC).", "HSE06 relaxation in our DFT code (582 atoms): 94 s on one H200."]}